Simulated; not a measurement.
{"formula": "TlGaCl4", "space_group": "Pnma", "property": "electric field gradients and quadrupole couplings", "method": {"name": "r²SCAN+rVV10", "program": "dft", "known_error": "In our tests on 74 crystals, 83 quadrupole couplings of various elements lay typically 10% from the measured ones, and within 25% four times in five, though small ones can be far off."}, "notes": ["The gradients are for atoms at rest. Vzz is the tensor's principal value of largest size. A coupling is the size of eQVzz/h, for the isotope's tabulated quadrupole moment Q (Stone, IAEA, INDC(NDS)-0833, 2021). A site's number counts its element's sites in the structure's order.", "Spin–orbit coupling is left out, which can move the gradients at and beside Tl. In our tests it moved some heavy elements' by next to nothing, and Bi's in Bi₂Se₃ by over half.", "We haven't compared a gradient at Tl with measurement, so the known error doesn't cover it.", "The remaining notes are on the crystal's structure and ground state.", "Without spin–orbit coupling, the gap in r²SCAN+rVV10 of a halide of Tl or Pb is typically about 10% too narrow.", "With spin–orbit coupling a gap in r²SCAN+rVV10 is usually too narrow, so it needn't be nearer the real one than the gap without."], "structure": {"cell": {"a": 10.564, "b": 6.959, "c": 9.275}, "sites": [["Tl", "4c", 0.1923, 0.25, 0.2113], ["Ga", "4c", 0.066, 0.25, 0.6869], ["Cl", "4c", 0.2409, 0.25, 0.5625], ["Cl", "4c", 0.3971, 0.25, 0.9471], ["Cl", "8d", 0.0675, -0.0016, 0.8275]], "relaxed_in": "r²SCAN+rVV10", "starting_structure": "a calculated one from the Materials Project"}, "values": {"sites": {"Tl": {"Vzz_1e21_V_per_m2": -7.44, "asymmetry": 0.23}, "Ga": {"Vzz_1e21_V_per_m2": -0.81, "asymmetry": 0.44, "isotope": "69Ga", "quadrupole_coupling_size_MHz": 3.37, "highest_NQR_line_MHz": 1.74}, "Cl1": {"Vzz_1e21_V_per_m2": 16.1, "asymmetry": 0.11, "Vzz_axis": "towards a neighbouring Ga", "isotope": "35Cl", "quadrupole_coupling_size_MHz": 31.8, "highest_NQR_line_MHz": 15.9}, "Cl2": {"Vzz_1e21_V_per_m2": 18.1, "asymmetry": 0.0, "Vzz_axis": "towards a neighbouring Ga", "isotope": "35Cl", "quadrupole_coupling_size_MHz": 35.8, "highest_NQR_line_MHz": 17.9}, "Cl3": {"Vzz_1e21_V_per_m2": 15.5, "asymmetry": 0.15, "Vzz_axis": "towards a neighbouring Ga", "isotope": "35Cl", "quadrupole_coupling_size_MHz": 30.5, "highest_NQR_line_MHz": 15.3}}}, "ground_state": {"method": "r²SCAN+rVV10", "program": "dft", "energy_above_hull_meV_per_atom": 0, "magnetic_order": "none"}, "notes_on_the_results": {"notes": ["By Löwdin's projections, Cl1's p orbital along the axis of Vzz holds 1.62 electrons, and the two across it 1.89 each on average; Cl2's p orbital along the axis of Vzz holds 1.60 electrons, and the two across it 1.91 each on average; Cl3's p orbital along the axis of Vzz holds 1.62 electrons, and the two across it 1.88 each on average. These counts move charge from anions to cations, so they compare only between sites with like neighbours, and to about 0.03 electron. In our tests such counts followed large changes of a gradient, but not always those of about 10%."]}, "run_times": {"this_property": ["r²SCAN+rVV10 single point with electric field gradients (24 atoms, 60 k-points): 16 s on 16 vCPUs (AMD EPYC).", "r²SCAN+rVV10 single point (24 atoms, 60 k-points): 19 s on 16 vCPUs (AMD EPYC).", "Together these used 9.3 vCPU-minutes."]}}